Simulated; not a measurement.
{"formula": "Ag2TiV2Se6", "space_group": "C2/m", "property": "magnetic ground state among collinear orders", "method": {"name": "r²SCAN", "program": "dft", "known_error": "On metals of V to Ni other than oxides and halides in our tests, it told rightly whether a magnet has a net moment or is an antiferromagnet in 82 of 96, made strong magnets' net moments 14% too large on average, and gave moments to 13 of 22 that have no magnetic order. Its competing phases and elements may have used any of our builds. Put on one zero, their energies agreed within 0.13 meV per atom in nine of ten, but about one magnetic run in fifty ended in another state."}, "notes": ["The moments are spins alone, and a site's is that within a sphere whose radius is about 0.4 of its atom's shortest bond.", "A label such as Se1 counts that element's sites, in the structure's order.", "The polarisation is averaged over about 0.1 eV.", "Moments that are too large can reverse the polarisation's sign, as they do in iron.", "In our tests r²SCAN made most magnetic metals' net moments too large, a few by over half. A weak moment can be several times too large, and even a large one may not be real.", "Without a U, r²SCAN can turn an insulating sulfide or selenide with moments into a metal, as r²SCAN did GaV₄S₈ in our tests, though most such metals had no gap in HSE06 either."], "caution": "Some of these results are doubtful; see the notes after them.", "structure": {"cell": {"a": 6.318, "b": 10.93, "c": 6.697, "beta": 92.8}, "sites": [["Ag", "4g", 0, 0.3282, 0], ["Ti", "2c", 0, 0, 0.5], ["V", "4h", 0, 0.3497, 0.5], ["Se", "4i", 0.317, 0, 0.2665], ["Se", "8j", 0.1707, 0.1675, 0.7149]], "relaxed_in": "r²SCAN", "starting_structure": "a calculated one from the Alexandria database"}, "values": {"magnetic_order": "ferromagnetic", "kind_of_order_is_decided_in_this_method": false, "net_moment_μB_per_formula_unit": 4.01, "magnetisation_T": 0.2, "site_moments_μB": {"Ti": 0.15, "V": 1.88, "Se1": -0.1, "Se2": -0.06}, "spin_polarisation_at_fermi_level_percent": 93, "list_of_orders": [{"order": "parallel spins", "energy_meV_per_magnetic_atom": 0}, {"order": "spins opposed in none of the V–V pairs at 3.28 Å, none at 3.84 Å and all at 6.70 Å", "energy_meV_per_magnetic_atom": 4.0}, {"order": "spins opposed in none of the V–V pairs at 3.28 Å, all at 3.84 Å and none at 6.70 Å", "energy_meV_per_magnetic_atom": 31}, {"order": "spins opposed in none of the V–V pairs at 3.28 Å, all at 3.84 Å and all at 6.70 Å", "energy_meV_per_magnetic_atom": 37}, {"order": "spins opposed in all of the V–V pairs at 3.28 Å, none at 3.84 Å and all at 6.70 Å", "energy_meV_per_magnetic_atom": 117}]}, "ground_state": {"method": "r²SCAN", "program": "dft", "energy_above_hull_meV_per_atom": 36}, "notes_on_the_results": {"notes": ["By their coarse meshes of k-points, the list's energies can be several meV off.", "The magnetic order is undecided, since the lowest states are too close to rank with confidence. One of them has opposed spins and no net moment, and the values are for another.", "This is the lowest state found from 18 collinear starts. The list's distances and energies, per V, are from rougher runs with fewer k-points, on the structure relaxed from parallel spins. With the two compared states relaxed and with the full k-points, the best other state lies 3.3 meV per V higher. The list leaves out further states, from +47 up.", "It isn't a half-metal: the minority spin has a gap of 0.32 eV, but the Fermi level lies 0.14 eV below it."]}}